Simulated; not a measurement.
{"formula": "LiScP2O7", "space_group": "P2_1", "property": "piezoelectric response", "method": {"name": "r²SCAN, from the Berry phases and stresses of strained cells, the Born charges and the vibrations at Γ, at 0 K", "program": "dft", "known_error": "In our tests of r²SCAN on three crystals like wurtzite, d₃₃ was 2 to 20% from the measured one, and a soft crystal's coefficients, or those whose electrons' and atoms' parts largely cancel, can be much further off."}, "notes": ["The coefficients are the independent ones of one domain, in Voigt's notation, with x along a and y in the plane of a and b. e is for a held strain, and d for a free crystal. Both change sign in the inverted crystal.", "The remaining notes are on the crystal's structure and ground state.", "The gap in r²SCAN is typically 20 to 30% too narrow, by our tests."], "structure": {"cell": {"a": 4.942, "b": 8.392, "c": 7.066, "beta": 109.56}, "sites": [["Li", "2a", 0.1831, 0, 0.1604], ["Sc", "2a", 0.2142, 0.3543, 0.2321], ["P", "2a", 0.2086, 0.0684, 0.5782], ["P", "2a", 0.4044, 0.676, 0.0325], ["O", "2a", 0.0523, 0.5301, 0.3657], ["O", "2a", 0.1377, 0.1522, 0.3765], ["O", "2a", 0.2025, 0.8185, 0.992], ["O", "2a", 0.2419, 0.5192, 0.0145], ["O", "2a", 0.3988, 0.1974, 0.7364], ["O", "2a", 0.3914, 0.9221, 0.5838], ["O", "2a", 0.3966, 0.1762, 0.0912]], "relaxed_in": "r²SCAN", "starting_structure": "a measured one from the Crystallography Open Database"}, "values": {"largest_longitudinal_e_C_per_m2": 0.19, "largest_longitudinal_d_pC_per_N": 2.0, "largest_shear_d_pC_per_N": 3.0, "size_of_hydrostatic_d_pC_per_N": 3.2, "largest_longitudinal_g_mV_m_per_N": 33.1, "largest_thickness_coupling_k2_percent": 0.4, "largest_shear_thickness_coupling_k2_percent": 0.5, "largest_clamped_film_e31f_C_per_m2": 0.21, "largest_harvesting_figure_GPa": 0.76, "e_C_per_m2": {"e14": 0.1, "e16": 0.09, "e21": 0.24, "e22": 0.1, "e23": 0.12, "e25": 0.01, "e34": 0.08, "e36": -0.08}, "d_pC_per_N": {"d14": 2.2, "d16": 1.9, "d21": 2.2, "d22": 0.6, "d23": 0.5, "d25": 2.5, "d34": 1.2, "d36": -1.1}, "elastic_constants_GPa": {"C11": 120, "C12": 35.5, "C13": 44.4, "C22": 115, "C23": 47.8, "C33": 113, "C44": 55.6, "C55": 36.8, "C66": 62.5, "C15": -26.6, "C25": -25.2, "C35": -23.1, "C46": -11.8}}, "ground_state": {"method": "r²SCAN", "program": "dft", "energy_above_hull_meV_per_atom": 0, "magnetic_order": "none"}, "notes_on_the_results": {"notes": ["The longitudinal e is largest in size along (x, y, z) = (0.74, 0.66, 0.13), at +0.19 C/m². Of that, +0.01 comes from the electrons with the atoms held, and +0.18 from the atoms' shifts, to which the vibration at 379 cm⁻¹ (61% O and 32% Sc, by kinetic energy) gives +0.15.", "A plate's most nearly longitudinal thickness vibration has a coupling k² of up to 0.4%, with the plate's normal along (x, y, z) = (0.61, 0.61, 0.52). Along it, the static permittivity with the cell held is 6.9, and the stiffness against stretching is 95 GPa. A shear thickness vibration's k² is up to 0.5%, with the normal along (x, y, z) = (0.68, 0.73, 0.01). Its motion is along (x, y, z) = (0.46, −0.15, 0.88), with an e of 0.11 C/m² in size and a stiffness at zero field of 39.9 GPa. The static permittivity along that normal is 6.9.", "In a film that its substrate holds in the plane, the transverse coefficient e₃₁,f, which is the charge on its faces for a stretch in the plane, is up to 0.21 C/m² in size, with the film's normal along b. With that normal, e₃₁,f is +0.21 C/m² for a stretch along (x, y, z) = (0.97, 0.00, 0.23), against +0.07 for one across that. Of the +0.21, 0.00 comes from the electrons with the atoms held, and +0.21 from the atoms' shifts, to which the vibration at 379 cm⁻¹ (61% O and 32% Sc, by kinetic energy) gives +0.27. The harvesting figure e₃₁,f²/ε is up to 0.76 GPa, with the normal along b, where the film's relative permittivity is 6.7.", "In size, the largest longitudinal d is 2.0 pC/N, along (x, y, z) = (0.70, 0.61, 0.37). The largest voltage coefficient g of a plate with electrodes on its faces, which is d over the free crystal's permittivity, both along its normal, is 33.1 mV m/N, along (x, y, z) = (0.69, 0.62, 0.37). The largest shear coefficient of any cut is 3.0 pC/N in size, with the field along b, and the shear in the plane normal to the field. The hydrostatic coefficient, which is the polarisation that an equal pressure on all sides gives, is 3.2 pC/N in size. For a field along the polar axis, in whichever sense gives the larger result, the least of the three principal strain coefficients is −0.2 pC/N. That is no further from zero than its error of 0.8 pC/N, so its sign isn't settled."]}, "run_times": {"this_property": ["r²SCAN DFPT Γ-point phonons, permittivity and Born charges with their ground state (22 atoms, 40 k-points, further k-points of its own for the field's response): 60 s on 16 vCPUs (AMD EPYC).", "r²SCAN single point with Berry-phase polarisation, 5 runs (22 atoms, 60 k-points): 21 to 26 s each on 4 vCPUs (AMD EPYC), summing to 1.9 min.", "r²SCAN single point with Berry-phase polarisation, 4 runs (22 atoms, 60 k-points): 9 to 12 s each on 16 vCPUs (AMD EPYC), summing to 42 s.", "Together these used 35 vCPU-minutes."]}}